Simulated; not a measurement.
{"material": "amorphous SiO₂/largely crystalline HfO₂ with an oxide layer of 75% Sn and 25% Mg", "family": "dipole layers between amorphous silica and largely crystalline hafnia", "design": {"dopant": "Sn", "codopant": "Mg", "share": 25}, "added_cations_1e14_per_cm2": {"Mg": 1.81, "Sn": 5.44}, "method": "Learned potentials made this structure. NEP89 quenched the two films, and PET-MAD relaxed them, and then, with every mass set to 25 u, melted the middle of the stack at 5000 K, held it at 3200 K for 4.5 ps, cooled it to 1400 K in 9 ps and then to 100 K, and relaxed it. r²SCAN at 500 eV (PAW, Γ point, dipole correction) then relaxed it for up to 12 steps, towards 0.12 eV/Å. Atoms tagged 0 stayed where the potentials put them, and those tagged 2 moved as one body. The undoped stacks' and crystalline oxides' values were calculated beforehand in the DFT code, with the same PAW files. A threshold shift is the vacuum step of a blank, which is the same stack with a layer of HfO₂, less this stack's.", "check_against_measurements": "This method missed its check: for six elements, differences between mean shifts were 0.32 V off, where 0.25 was allowed and predicting no change gives 0.44. That supports a large change's direction, and not its size. The other quantities are unchecked. No measured shift was compared for Sn.", "limits": "There is no silicon channel, gate metal or fixed charge, and the layer was put at the interface by hand. The potentials have no explicit long-range electrostatics. PET-MAD's energies favour large dipoles more than r²SCAN's do, so it probably exaggerates differences between layers. The slab's free faces can set its gap. The melt's height is fixed by an assumed volume for each oxide, which the added thickness mostly repeats.", "note": "This is one small glass. Its step scatters from glass to glass by 0.6 to 1.2 V, depending on the layer, so only the mean of many is a prediction. A state's shares are as the DFT code divides it among the atoms, and another division would give other shares.", "zero_of_the_shifts": "The blank only adds HfO₂ to HfO₂, which should shift nothing, yet its vacuum step lies 0.26 ± 0.05 V from that of the stack with no layer, for an unknown cause. So the zero of these shifts is unsure by about that much, and those from the blank were mostly more negative than the measured ones. This layer's mean shift is negative from the blank and positive from the stack with no layer, so the calculation doesn't show which way it moves a threshold.", "threshold_shift_of_all_cells_V": {"mean": -0.098, "standard_error": 0.077, "cells": 116, "mean_from_the_stack_with_no_layer": 0.179}, "r2SCAN": {"vacuum_step_hafnia_less_silica_eV": -1.81, "slab_gap_eV": 3.295, "highest_filled_state_shares": {"Si": 0.0, "O": 0.95, "Hf": 0.05, "Mg": 0.0, "Sn": 0.0}, "lowest_empty_state_shares": {"Si": 0.03, "O": 0.57, "Hf": 0.06, "Mg": 0.01, "Sn": 0.33}, "threshold_shift_V": -0.212, "largest_force_left_eV_per_angstrom": 0.091, "dopants": {"Mg": {"effective_coordination_number": 4.13, "oxygen_bond_angstrom": 2.0, "share_of_its_oxygens_on_Si": 0.33, "share_of_its_oxygens_on_Hf": 0.78}, "Sn": {"effective_coordination_number": 4.98, "oxygen_bond_angstrom": 2.034, "share_of_its_oxygens_on_Si": 0.5, "share_of_its_oxygens_on_Hf": 0.61}}, "Si_O_Si_bridges": 38, "oxygens_on_one_Si": 20, "O_O_bonds": 0}, "structure_from_the_learned_potentials": {"cell_angstrom": [10.5, 10.5, 29.0], "elements": "Si O Si O Si O Si Si O O O Si O Si O O O Si O O O O Si O Si O O O O Si O O O O O O Si Si Si Si Si O O O O O Si O O O O O O O O O Si O O O Si Si O O O Si O Si O O Si Si O O Hf Hf O O Hf O Hf O O O O Hf Hf O Hf O Hf O O Hf O O O O O Hf O Hf O O O O Hf O O O O Hf O O Hf O O Hf Hf O O Hf O Hf Hf O Hf O O O Hf O O O Hf O O O O O O Hf Hf O O O O O O Mg Sn O O Sn O Sn Mg O Sn O O Sn O Sn O O", "tags": "0101000011111101111111011001100100101110100001111000001000010100110100101212211221211221122211122111212111112212111122111222121212212212221212221111111111111111111111", "positions_angstrom": [[3.743, 9.258, 7.357], [2.686, 3.674, 10.101], [0.996, 9.025, 6.515], [5.352, 3.792, 10.767], [5.669, 6.847, 7.523], [3.729, 0.395, 7.57], [1.188, 6.043, 6.196], [9.689, 3.949, 5.964], [7.563, 9.41, 17.81], [1.481, 8.884, 13.14], [8.16, 7.057, 13.652], [8.604, 0.305, 9.083], [1.234, 7.908, 10.558], [1.268, 3.782, 10.883], [6.398, 7.084, 8.948], [8.944, 8.572, 15.69], [2.379, 5.9, 14.728], [7.148, 6.864, 12.387], [0.323, 2.44, 10.965], [7.324, 9.953, 12.658], [0.304, 1.356, 15.753], [4.043, 8.944, 14.641], [3.985, 4.706, 6.317], [1.428, 4.21, 12.427], [2.815, 4.934, 15.994], [5.349, 4.508, 5.391], [6.988, 3.467, 7.225], [8.82, 0.502, 10.695], [3.891, 1.586, 10.959], [10.188, 5.199, 8.63], [9.614, 4.097, 7.592], [8.101, 0.63, 15.555], [8.946, 6.193, 8.914], [3.477, 3.138, 6.555], [0.362, 6.613, 12.749], [4.702, 2.614, 8.637], [6.315, 3.818, 12.071], [8.563, 7.021, 15.21], [4.149, 2.928, 10.127], [4.295, 1.884, 7.253], [8.799, 10.142, 12.111], [2.595, 9.152, 6.207], [4.532, 5.652, 7.567], [8.241, 4.316, 5.259], [0.747, 9.041, 8.126], [0.294, 4.786, 10.052], [0.582, 8.044, 12.056], [8.362, 9.096, 8.958], [9.706, 8.852, 11.92], [8.18, 1.117, 6.221], [0.695, 7.567, 5.848], [9.844, 1.242, 8.23], [0.072, 10.287, 6.027], [0.232, 5.026, 5.378], [1.974, 10.347, 10.316], [2.716, 5.594, 5.792], [6.854, 4.629, 6.073], [5.634, 1.477, 6.44], [7.288, 1.22, 8.631], [7.557, 2.754, 11.984], [9.772, 1.103, 6.579], [7.848, 9.694, 16.168], [5.046, 8.304, 7.02], [3.22, 8.6, 8.75], [7.828, 7.419, 11.013], [7.947, 7.466, 9.402], [6.85, 6.189, 6.583], [1.778, 8.978, 9.442], [0.929, 5.877, 7.807], [10.278, 2.436, 5.78], [2.969, 0.385, 11.524], [7.044, 1.832, 7.135], [10.031, 10.006, 18.081], [3.114, 3.065, 21.728], [2.56, 3.452, 19.802], [1.865, 6.557, 23.315], [5.968, 4.812, 23.739], [2.854, 1.034, 15.556], [3.448, 9.834, 19.484], [0.719, 4.808, 23.741], [1.866, 3.06, 23.315], [4.198, 1.237, 20.054], [8.364, 3.059, 21.729], [1.659, 5.203, 19.605], [6.718, 3.726, 18.728], [9.777, 8.307, 22.211], [7.116, 3.06, 23.315], [3.428, 2.775, 18.132], [8.928, 2.386, 16.032], [0.721, 8.308, 23.735], [4.528, 8.312, 22.21], [5.643, 10.061, 21.925], [2.398, 5.796, 17.332], [3.4, 6.53, 19.304], [5.399, 1.56, 16.81], [0.721, 1.31, 23.738], [8.362, 6.563, 21.728], [1.433, 9.06, 15.738], [7.297, 6.58, 16.163], [5.477, 2.178, 18.702], [3.162, 4.813, 23.687], [8.605, 10.379, 19.433], [0.391, 6.556, 21.925], [2.148, 0.102, 18.104], [4.438, 8.179, 20.122], [2.138, 0.985, 12.805], [8.534, 2.961, 19.374], [7.006, 1.259, 19.641], [0.393, 3.06, 21.924], [3.112, 10.059, 21.727], [2.14, 8.209, 19.052], [9.778, 4.808, 22.212], [9.359, 8.502, 20.132], [4.162, 4.708, 20.033], [0.807, 8.734, 17.62], [9.16, 4.113, 17.427], [8.413, 1.313, 23.686], [1.864, 10.058, 23.312], [0.496, 4.952, 17.878], [10.291, 6.876, 18.117], [5.33, 0.763, 14.354], [9.778, 1.31, 22.211], [5.97, 1.31, 23.74], [7.114, 6.561, 23.314], [8.873, 6.676, 19.627], [3.163, 8.31, 23.685], [4.453, 10.338, 16.0], [3.162, 1.312, 23.68], [4.664, 6.674, 17.763], [8.41, 4.811, 23.683], [4.528, 4.811, 22.212], [9.517, 4.764, 19.966], [8.413, 8.31, 23.687], [8.362, 10.061, 21.729], [0.573, 5.101, 13.981], [5.642, 3.06, 21.926], [3.113, 6.56, 21.728], [5.971, 8.313, 23.738], [9.67, 1.401, 20.173], [0.389, 10.059, 21.925], [7.178, 3.417, 15.734], [4.53, 1.31, 22.209], [7.116, 10.06, 23.316], [5.642, 6.562, 21.924], [9.88, 6.083, 15.387], [4.724, 9.536, 17.88], [6.973, 5.278, 12.19], [5.326, 3.499, 13.298], [1.443, 3.936, 16.054], [7.241, 4.887, 17.171], [1.237, 0.138, 14.343], [9.705, 0.629, 13.124], [6.34, 9.144, 15.738], [1.819, 1.854, 17.086], [7.203, 6.647, 18.738], [9.453, 2.492, 12.349], [2.48, 7.85, 14.486], [4.028, 9.726, 11.885], [5.454, 9.487, 13.196], [4.181, 4.132, 15.83], [5.759, 7.588, 12.743], [5.448, 2.709, 15.054], [0.908, 2.965, 18.547], [6.145, 7.886, 17.513], [8.698, 1.674, 17.853], [9.722, 3.461, 14.081]]}, "structure_after_r2SCAN": {"cell_angstrom": [10.5, 10.5, 29.0], "elements": "Si O Si O Si O Si Si O O O Si O Si O O O Si O O O O Si O Si O O O O Si O O O O O O Si Si Si Si Si O O O O O Si O O O O O O O O O Si O O O Si Si O O O Si O Si O O Si Si O O Hf Hf O O Hf O Hf O O O O Hf Hf O Hf O Hf O O Hf O O O O O Hf O Hf O O O O Hf O O O O Hf O O Hf O O Hf Hf O O Hf O Hf Hf O Hf O O O Hf O O O Hf O O O O O O Hf Hf O O O O O O Mg Sn O O Sn O Sn Mg O Sn O O Sn O Sn O O", "tags": "0101000011111101111111011001100100101110100001111000001000010100110100101212211221211221122211122111212111112212111122111222121212212212221212221111111111111111111111", "positions_angstrom": [[3.743, 9.258, 7.357], [2.723, 3.727, 9.978], [0.996, 9.025, 6.515], [5.387, 3.828, 10.695], [5.669, 6.847, 7.523], [3.729, 0.395, 7.57], [1.188, 6.043, 6.196], [9.689, 3.949, 5.964], [7.718, 9.349, 17.577], [1.585, 8.819, 13.015], [8.284, 6.993, 13.49], [8.61, 0.298, 9.041], [1.291, 7.836, 10.48], [1.324, 3.75, 10.782], [6.398, 7.084, 8.948], [9.088, 8.537, 15.45], [2.552, 5.81, 14.546], [7.222, 6.827, 12.276], [0.44, 2.37, 10.837], [7.419, 9.884, 12.586], [0.441, 1.274, 15.593], [4.137, 8.915, 14.472], [3.985, 4.706, 6.317], [1.545, 4.127, 12.324], [2.974, 4.849, 15.807], [5.349, 4.508, 5.391], [6.988, 3.467, 7.225], [8.885, 0.464, 10.646], [3.885, 1.638, 10.932], [10.188, 5.199, 8.63], [9.614, 4.097, 7.592], [8.199, 0.582, 15.347], [8.946, 6.193, 8.914], [3.477, 3.138, 6.555], [0.48, 6.535, 12.671], [4.702, 2.614, 8.637], [6.436, 3.801, 11.926], [8.719, 6.972, 15.028], [4.166, 2.97, 10.098], [4.295, 1.884, 7.253], [8.889, 10.069, 12.041], [2.595, 9.152, 6.207], [4.532, 5.652, 7.567], [8.241, 4.316, 5.259], [0.747, 9.041, 8.126], [0.275, 4.751, 10.046], [0.657, 7.963, 11.976], [8.361, 9.105, 8.876], [9.793, 8.786, 11.835], [8.18, 1.117, 6.221], [0.695, 7.567, 5.848], [9.844, 1.242, 8.23], [0.072, 10.287, 6.027], [0.232, 5.026, 5.378], [1.982, 10.331, 10.286], [2.716, 5.594, 5.792], [6.854, 4.629, 6.073], [5.634, 1.477, 6.44], [7.288, 1.22, 8.631], [7.67, 2.734, 11.785], [9.772, 1.103, 6.579], [7.968, 9.634, 15.936], [5.046, 8.304, 7.02], [3.22, 8.6, 8.75], [7.864, 7.485, 10.943], [7.958, 7.483, 9.343], [6.85, 6.189, 6.583], [1.786, 8.964, 9.419], [0.929, 5.877, 7.807], [10.278, 2.436, 5.78], [3.03, 0.37, 11.441], [7.044, 1.832, 7.135], [10.223, 9.898, 17.856], [3.35, 2.956, 21.482], [2.727, 3.355, 19.596], [2.102, 6.448, 23.069], [6.205, 4.702, 23.492], [2.976, 0.953, 15.412], [3.65, 9.722, 19.281], [0.955, 4.699, 23.495], [2.102, 2.95, 23.069], [4.417, 1.131, 19.83], [8.6, 2.949, 21.483], [1.859, 5.113, 19.407], [6.943, 3.666, 18.532], [10.013, 8.198, 21.964], [7.352, 2.95, 23.069], [3.559, 2.66, 17.929], [9.07, 2.312, 15.812], [0.957, 8.199, 23.489], [4.764, 8.202, 21.964], [5.879, 9.952, 21.679], [2.562, 5.713, 17.144], [3.602, 6.42, 19.075], [5.568, 1.479, 16.648], [0.957, 1.2, 23.492], [8.599, 6.453, 21.482], [1.6, 8.945, 15.592], [7.459, 6.531, 15.982], [5.676, 2.141, 18.523], [3.398, 4.704, 23.441], [8.796, 10.286, 19.192], [0.628, 6.447, 21.679], [2.332, -0.005, 17.925], [4.668, 8.064, 19.883], [2.224, 0.936, 12.742], [8.76, 2.863, 19.131], [7.195, 1.182, 19.397], [0.63, 2.95, 21.678], [3.348, 9.95, 21.481], [2.347, 8.098, 18.882], [10.014, 4.698, 21.966], [9.572, 8.397, 19.889], [4.373, 4.572, 19.775], [0.993, 8.612, 17.465], [9.334, 4.02, 17.204], [8.649, 1.204, 23.44], [2.1, 9.949, 23.066], [0.657, 4.872, 17.69], [10.459, 6.783, 17.904], [5.426, 0.714, 14.188], [10.014, 1.201, 21.965], [6.206, 1.2, 23.494], [7.35, 6.451, 23.068], [9.034, 6.586, 19.401], [3.399, 8.2, 23.439], [4.579, 10.281, 15.845], [3.398, 1.202, 23.434], [4.831, 6.592, 17.505], [8.646, 4.702, 23.437], [4.764, 4.702, 21.965], [9.736, 4.682, 19.713], [8.649, 8.201, 23.441], [8.598, 9.952, 21.483], [0.712, 4.994, 13.879], [5.878, 2.951, 21.68], [3.349, 6.451, 21.482], [6.207, 8.203, 23.492], [9.881, 1.28, 19.935], [0.626, 9.949, 21.679], [7.325, 3.351, 15.556], [4.766, 1.2, 21.963], [7.352, 9.951, 23.07], [5.878, 6.452, 21.678], [10.009, 6.01, 15.231], [4.91, 9.429, 17.681], [7.111, 5.25, 12.018], [5.5, 3.473, 13.184], [1.587, 3.868, 15.851], [7.418, 4.817, 16.959], [1.36, 0.029, 14.234], [9.802, 0.571, 13.021], [6.467, 9.066, 15.517], [1.942, 1.747, 16.935], [7.355, 6.608, 18.541], [9.544, 2.396, 12.182], [2.635, 7.748, 14.296], [4.134, 9.723, 11.714], [5.536, 9.433, 13.042], [4.332, 4.035, 15.675], [5.827, 7.516, 12.669], [5.598, 2.634, 14.903], [1.042, 2.875, 18.368], [6.309, 7.81, 17.282], [8.91, 1.569, 17.633], [9.834, 3.373, 13.911]]}, "run_times": ["melt and quench of 2 cells with the learned potential PET-MAD, 64 runs (166 atoms): 2,126 to 6,181 s each on 4 vCPUs (AMD EPYC, Intel Xeon).", "r²SCAN relaxation, 127 runs (166 atoms): 137 to 1,280 s each on 16 vCPUs (AMD EPYC, Intel Xeon).", "HSE06 single point, 4 runs (166 atoms): 487 to 764 s each on 16 vCPUs (AMD EPYC, Intel Xeon)."]}